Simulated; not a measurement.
{"formula": "Zr2IrZn", "space_group": "P2_1/m", "property": "relaxed structure and formation energy", "method": {"name": "r²SCAN", "program": "dft", "known_error": "On alloys and other crystals with few anions or none in our tests, it missed measured formation enthalpies by 0.05 eV per atom and volumes by 1.5% on average. Its competing phases and elements may have used one too. Put on one zero, their energies agreed within 0.13 meV per atom in nine of ten, but about one magnetic run in fifty ended in another state."}, "notes": ["A learned potential took the relaxation's first steps, and DFT finished it. No distortion of lower symmetry was looked for, except any that an order of spins or orbitals brings, so the crystal may be unstable against one.", "The values with spin–orbit coupling rest on a further run, with no atom moved. All the others leave it out.", "The hull is built from a list of measured and predicted phases of these elements, in the same method. Most of those were relaxed by a learned potential and then loosely by DFT, which in a few left the potential's cell as it was.", "In our tests the cohesive energies of 22 transition metals missed by 0.4 eV per atom on average, and a compound carries its elements' errors in proportion.", "The states at the Fermi level are averaged over about 0.1 eV.", "A label such as Zr1 counts that element's sites, in the structure's order.", "The formation energy is relative to ω-Zr (lower in r²SCAN than its usual form), fcc Ir and hcp Zn.", "Our list of phases has no other structure of this formula, so none was compared."], "structure": {"cell": {"a": 5.613, "b": 4.338, "c": 6.743, "beta": 114.13}, "sites": [["Zr", "2e", 0.1712, 0.25, 0.4078], ["Zr", "2e", 0.7227, 0.25, 0.9207], ["Ir", "2e", 0.1447, 0.25, 0.7959], ["Zn", "2e", 0.6153, 0.25, 0.2982]], "relaxed_in": "r²SCAN", "before_relaxation": {"source": "a calculated one from the Alexandria database", "space_group": "P2_1/m", "cell": {"a": 5.647, "b": 4.386, "c": 6.742, "beta": 114.24}, "sites": [["Zr", "2e", 0.1705, 0.25, 0.4069], ["Zr", "2e", 0.7235, 0.25, 0.9177], ["Ir", "2e", 0.1464, 0.25, 0.7973], ["Zn", "2e", 0.6138, 0.25, 0.2976]]}}, "values": {"formation_energy_eV_per_atom": -0.693, "energy_above_hull_meV_per_atom": 0, "cohesive_energy_eV_per_atom": 5.69, "band_gap_eV": 0.0, "states_at_fermi_level_per_eV_per_atom": 0.44, "unenhanced_sommerfeld_coefficient_mJ_per_K2_per_mol_of_atoms": 1.03, "density_g_per_cm3": 9.75, "volume_Å3_per_atom": 18.73, "magnetic_order": "none", "formation_energy_with_spin_orbit_eV_per_atom": -0.695, "band_gap_with_spin_orbit_eV": 0.0, "states_at_fermi_level_with_spin_orbit_per_eV_per_atom": 0.43, "dimensions_of_bonding": 3, "is_polar": false, "nearest_neighbours_Å": {"Zr–Ir": 2.68, "Ir–Zn": 2.76}, "neighbours": {"Zr1": "3 Ir (1 at 2.68 and 2 at 2.78 Å), 4 Zn (2 at 2.85, 1 at 2.88 and 1 at 2.90 Å) and 6 Zr at 3.22 to 3.58 Å", "Zr2": "4 Ir (2 at 2.78, 1 at 2.82 and 1 at 3.00 Å), 3 Zn (1 at 2.85 and 2 at 2.86 Å) and 6 Zr (1 at 3.22, 2 at 3.32 and 3 at 3.58 Å)", "Ir": "7 Zr at 2.68 to 3.00 Å and 3 Zn (2 at 2.76 and 1 at 3.34 Å)", "Zn": "3 Ir (2 at 2.76 and 1 at 3.34 Å) and 7 Zr at 2.85 to 2.90 Å"}, "lowest_mixture_of_other_formulas": [{"formula": "Zr2Ir", "space_group": "Pnma", "share_of_atoms": 0.5, "formation_energy_eV_per_atom": -0.765, "structure_is_from": "Alexandria"}, {"formula": "ZrZn2", "space_group": "Fd-3m", "share_of_atoms": 0.25, "formation_energy_eV_per_atom": -0.374, "structure_is_from": "the Materials Project"}, {"formula": "ZrIrZn", "space_group": "Cmcm", "share_of_atoms": 0.25, "formation_energy_eV_per_atom": -0.81, "structure_is_from": "Alexandria"}], "energy_above_that_mixture_meV_per_atom": -15}, "notes_on_the_results": {"notes": ["The relaxed crystal is itself among the listed phases, one from Alexandria.", "No lower state came from starting with parallel spins."]}, "run_times": {"relaxation_and_ground_state": ["The learned potential PET-MAD, first guess at the structure, which DFT may not use (8 atoms): 14 s on 4 vCPUs (Intel Xeon).", "r²SCAN single point, 4 runs (8 atoms): from 14 s (64 k-points, spin-polarised) to 25 s (216 k-points, spin-polarised, light settings) on 4 vCPUs (AMD EPYC), summing to 76 s.", "r²SCAN single point (8 atoms, 576 k-points): 11 s on 16 vCPUs (AMD EPYC).", "r²SCAN relaxation (8 atoms, 270 k-points, 7 steps): 18 s on 16 vCPUs (AMD EPYC).", "r²SCAN single point with band energies (8 atoms, 294 k-points, bands at 428 k-points): 15 s on 16 vCPUs (AMD EPYC).", "r²SCAN single point with density of states (8 atoms, 150 k-points, 1,200-point k-mesh for the density of states): 11 s on 16 vCPUs (AMD EPYC).", "r²SCAN+SOC single point with density of states (8 atoms, 150 k-points, 1,200-point k-mesh for the density of states): 45 s on 16 vCPUs (AMD EPYC).", "Together these used 33 vCPU-minutes."]}}